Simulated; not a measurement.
{"material": "amorphous Sc₀.₆Ga₀.₄O₁.₅ on monolayer WSe₂", "family": "amorphous insulators on monolayer channels", "design": {"channel": "WSe2", "host": "Sc", "guest": "Ga", "share": 0.4, "nitrogen": 0}, "what": "one cell of amorphous Sc₀.₆Ga₀.₄O₁.₅", "formula": "Ga18Sc28O69", "method": "Quenched from the melt with the learned potential PET-MAD, which also gave the vibrations, and relaxed with its cell in r²SCAN (our DFT code). The gap with vibrations is from one snapshot, so its difference from the gap at rest is noisy. A gap is at Γ. It passes over one filled level for every 20 anions, and up to as many empty ones that are spread over fewer than ten atoms. The optical permittivity is from r²SCAN in VASP.", "check_against_measurements": {"summary": "This method failed its check, against 20 barriers for holes by photoemission on MoS₂ and WS₂ of one or more layers. A change of insulator was 1.31 eV off (root mean square), where 0.5 was allowed and predicting no change gives 1.28. The values were 1.0 eV off, and the worst, one each of TiO₂ and ZnO, 2.5 eV. Three changes of channel on silica were 0.95 eV off, against 0.57. Six conduction edges by internal photoemission were from 0.4 eV too low to 1.4 eV too high. These figures are from before hydrogen was tethered to the anions in the melt. The channel's gap, which the barrier for electrons subtracts, is unchecked, as are the density, the permittivity and the bonds.", "properties": {}}, "caveats": ["By our own rule, a cell is partly crystallised if its cations' strongest Bragg peak is over half a perfect crystal's. Glassy ones have 0.15 to 0.4 of it, and some lie between.", "The hybrid's gaps of these glasses can miss those of real films by about 2 eV either way. Silica's is 9.9 eV against a measured 8.9 (Afanas'ev and Stesmans, 2000)."], "quench_ps": 14.4, "partly_crystallised": false, "density_g_cm3": 4.158, "optical_permittivity_zz": 3.825, "gap_ev": {"r2scan": 3.684, "hse06": 4.763, "dielectric_dependent_pbe0": 5.613, "dielectric_dependent_pbe0_with_vibrations": 5.307}, "cations": {"Ga": {"anions_around": 4.278, "median_bond_angstrom": 1.874}, "Sc": {"anions_around": 5.929, "median_bond_angstrom": 2.106}}, "largest_force_left_ev_angstrom": 0.025, "structure_from_learned_potential": {"lattice_angstrom": [[11.325, 0.0, 0.0], [0.0, 11.325, 0.0], [0.0, 0.0, 11.325]], "sites_fractional": [["O", 0.1439, 0.9136, 0.8369], ["Ga", 0.6831, 0.9533, 0.1654], ["O", 0.7994, 0.9462, 0.5696], ["O", 0.283, 0.1273, 0.7673], ["Sc", 0.198, 0.4717, 0.7348], ["O", 0.1806, 0.503, 0.9143], ["Sc", 0.0121, 0.5919, 0.9096], ["Sc", 0.5644, 0.5228, 0.0487], ["Sc", 0.5097, 0.4894, 0.7788], ["O", 0.7183, 0.2517, 0.2452], ["O", 0.8048, 0.4758, 0.5465], ["Ga", 0.8615, 0.2267, 0.3303], ["O", 0.0163, 0.4777, 0.7452], ["Sc", 0.7982, 0.4293, 0.9479], ["O", 0.9627, 0.4491, 0.9993], ["Sc", 0.3818, 0.6309, 0.3218], ["Ga", 0.4963, 0.7506, 0.8636], ["Sc", 0.2946, 0.5874, 0.0538], ["O", 0.1255, 0.7228, 0.002], ["Sc", 0.1802, 0.1511, 0.6279], ["O", 0.5234, 0.3175, 0.1123], ["O", 0.0477, 0.899, 0.5418], ["O", 0.8202, 0.5616, 0.8217], ["O", 0.7366, 0.0706, 0.8085], ["O", 0.0698, 0.2369, 0.8669], ["Sc", 0.6304, 0.1069, 0.4617], ["O", 0.5999, 0.4381, 0.6336], ["O", 0.1992, 0.6962, 0.7417], ["Sc", 0.0672, 0.8103, 0.6966], ["O", 0.0799, 0.3176, 0.1639], ["O", 0.3039, 0.2546, 0.2962], ["Sc", 0.0096, 0.0124, 0.1848], ["O", 0.826, 0.3149, 0.7366], ["O", 0.9576, 0.7542, 0.817], ["O", 0.6258, 0.0758, 0.0422], ["O", 0.0975, 0.4466, 0.3961], ["O", 0.3083, 0.734, 0.1818], ["Ga", 0.654, 0.8079, 0.3483], ["Sc", 0.2398, 0.3882, 0.4793], ["O", 0.2748, 0.2673, 0.0193], ["O", 0.3619, 0.7348, 0.9514], ["Sc", 0.769, 0.7267, 0.8818], ["Sc", 0.1079, 0.3555, 0.9888], ["O", 0.1852, 0.7083, 0.3881], ["Ga", 0.0424, 0.4584, 0.2411], ["Ga", 0.3451, 0.1403, 0.4077], ["Sc", 0.6721, 0.2317, 0.8171], ["O", 0.1653, 0.9081, 0.2553], ["O", 0.4597, 0.6567, 0.7363], ["O", 0.1651, 0.5472, 0.1671], ["O", 0.3193, 0.8437, 0.549], ["Ga", 0.9927, 0.287, 0.7292], ["O", 0.3713, 0.9858, 0.352], ["O", 0.4966, 0.2136, 0.871], ["Sc", 0.1919, 0.9058, 0.4289], ["Ga", 0.4499, 0.8905, 0.4642], ["O", 0.5488, 0.9743, 0.5596], ["O", 0.3656, 0.3947, 0.7334], ["O", 0.8949, 0.3855, 0.2978], ["O", 0.492, 0.7881, 0.3411], ["Ga", 0.7439, 0.4211, 0.2559], ["Ga", 0.2261, 0.781, 0.8844], ["O", 0.7302, 0.7824, 0.2077], ["Ga", 0.6598, 0.2244, 0.0969], ["Sc", 0.4711, 0.3563, 0.294], ["O", 0.1371, 0.3257, 0.6362], ["O", 0.3642, 0.4599, 0.3813], ["O", 0.6088, 0.2029, 0.6428], ["O", 0.4431, 0.5441, 0.1762], ["Sc", 0.0648, 0.606, 0.4557], ["O", 0.9987, 0.1399, 0.6459], ["Sc", 0.3577, 0.9035, 0.1814], ["O", 0.5073, 0.1999, 0.3853], ["Sc", 0.9823, 0.8467, 0.9713], ["Ga", 0.4964, 0.9892, 0.982], ["O", 0.7731, 0.248, 0.9788], ["Sc", 0.6589, 0.9528, 0.708], ["O", 0.7853, 0.2112, 0.4805], ["O", 0.8245, 0.0374, 0.1484], ["O", 0.9982, 0.0215, 0.9852], ["Sc", 0.6226, 0.5548, 0.502], ["O", 0.3375, 0.9958, 0.0141], ["Ga", 0.8823, 0.5379, 0.6735], ["Ga", 0.2129, 0.2258, 0.1715], ["O", 0.8841, 0.6717, 0.0198], ["Ga", 0.8712, 0.7112, 0.1759], ["O", 0.417, 0.4786, 0.9531], ["Ga", 0.7313, 0.3297, 0.5948], ["O", 0.943, 0.68, 0.5904], ["O", 0.6206, 0.4593, 0.3518], ["O", 0.9701, 0.6241, 0.2785], ["O", 0.1918, 0.0789, 0.4662], ["Sc", 0.1284, 0.733, 0.2086], ["O", 0.1528, 0.0922, 0.1154], ["O", 0.5342, 0.9081, 0.8429], ["Sc", 0.9395, 0.043, 0.518], ["O", 0.8034, 0.884, 0.954], ["O", 0.215, 0.5462, 0.57], ["O", 0.6082, 0.6626, 0.9415], ["O", 0.3322, 0.2345, 0.5458], ["Sc", 0.1835, 0.0792, 0.9291], ["O", 0.9787, 0.8365, 0.1581], ["O", 0.716, 0.7139, 0.4641], ["Ga", 0.4233, 0.3139, 0.9764], ["O", 0.9595, 0.1008, 0.3435], ["O", 0.6617, 0.9734, 0.3352], ["Ga", 0.8086, 0.7823, 0.5801], ["O", 0.7282, 0.4826, 0.1092], ["O", 0.6278, 0.4131, 0.8908], ["O", 0.4627, 0.6298, 0.4941], ["Sc", 0.4197, 0.227, 0.7037], ["O", 0.7158, 0.7816, 0.7159], ["Sc", 0.8245, 0.0585, 0.9681], ["Sc", 0.3389, 0.6779, 0.607], ["O", 0.5288, 0.8971, 0.1197]]}, "structure_after_r2scan": {"lattice_angstrom": [[11.329, 0.075, 0.052], [0.075, 11.337, 0.011], [0.052, 0.011, 11.25]], "sites_fractional": [["O", 0.146, 0.9141, 0.8336], ["Ga", 0.6869, 0.95, 0.1601], ["O", 0.7988, 0.9483, 0.5657], ["O", 0.2838, 0.125, 0.7709], ["Sc", 0.1985, 0.4673, 0.7341], ["O", 0.1792, 0.5017, 0.9138], ["Sc", 0.0121, 0.5915, 0.9083], ["Sc", 0.5649, 0.5224, 0.0471], ["Sc", 0.5084, 0.4881, 0.7775], ["O", 0.7206, 0.2536, 0.2466], ["O", 0.8038, 0.4777, 0.5476], ["Ga", 0.8634, 0.231, 0.3316], ["O", 0.0151, 0.4769, 0.7432], ["Sc", 0.7992, 0.4254, 0.9416], ["O", 0.9613, 0.4492, 0.9974], ["Sc", 0.38, 0.6304, 0.3213], ["Ga", 0.4966, 0.7518, 0.8605], ["Sc", 0.2943, 0.5857, 0.0519], ["O", 0.1264, 0.7226, 0.0017], ["Sc", 0.1806, 0.1481, 0.6309], ["O", 0.5261, 0.3167, 0.1129], ["O", 0.0472, 0.9003, 0.5412], ["O", 0.8195, 0.5645, 0.822], ["O", 0.7393, 0.069, 0.8087], ["O", 0.0715, 0.2375, 0.8677], ["Sc", 0.6313, 0.1067, 0.4571], ["O", 0.5986, 0.4347, 0.6305], ["O", 0.1961, 0.6947, 0.7407], ["Sc", 0.066, 0.8121, 0.697], ["O", 0.076, 0.3181, 0.1678], ["O", 0.298, 0.2592, 0.3038], ["Sc", 0.0106, 0.0132, 0.1851], ["O", 0.8252, 0.3159, 0.7396], ["O", 0.9563, 0.7562, 0.8181], ["O", 0.6267, 0.075, 0.0423], ["O", 0.097, 0.4462, 0.3986], ["O", 0.3083, 0.7322, 0.1788], ["Ga", 0.6499, 0.8088, 0.3463], ["Sc", 0.2406, 0.3837, 0.4774], ["O", 0.2762, 0.2739, 0.0272], ["O", 0.3616, 0.7342, 0.9481], ["Sc", 0.7678, 0.7294, 0.8845], ["Sc", 0.1077, 0.3549, 0.9918], ["O", 0.1893, 0.7074, 0.3886], ["Ga", 0.0412, 0.4602, 0.2439], ["Ga", 0.3453, 0.1398, 0.4079], ["Sc", 0.671, 0.2293, 0.8181], ["O", 0.1658, 0.9077, 0.254], ["O", 0.4611, 0.6564, 0.7333], ["O", 0.1662, 0.5452, 0.1677], ["O", 0.3188, 0.8439, 0.5495], ["Ga", 0.9929, 0.2878, 0.73], ["O", 0.3704, 0.987, 0.3504], ["O", 0.496, 0.2106, 0.874], ["Sc", 0.1919, 0.9065, 0.4282], ["Ga", 0.4484, 0.8917, 0.4639], ["O", 0.5469, 0.9766, 0.5565], ["O", 0.3662, 0.3921, 0.7328], ["O", 0.8929, 0.3898, 0.2999], ["O", 0.4879, 0.7898, 0.3377], ["Ga", 0.743, 0.4227, 0.253], ["Ga", 0.226, 0.7804, 0.8819], ["O", 0.7302, 0.781, 0.2071], ["Ga", 0.6619, 0.2213, 0.1], ["Sc", 0.471, 0.3581, 0.2934], ["O", 0.138, 0.3232, 0.6353], ["O", 0.3647, 0.4607, 0.3833], ["O", 0.6081, 0.1981, 0.6459], ["O", 0.4421, 0.5415, 0.1754], ["Sc", 0.0693, 0.6055, 0.4599], ["O", 0.9987, 0.1401, 0.6485], ["Sc", 0.3613, 0.8997, 0.1806], ["O", 0.5065, 0.1995, 0.3819], ["Sc", 0.9809, 0.8441, 0.9749], ["Ga", 0.498, 0.9909, 0.9811], ["O", 0.7735, 0.2459, 0.9792], ["Sc", 0.6583, 0.9576, 0.7055], ["O", 0.7849, 0.2131, 0.482], ["O", 0.8256, 0.0396, 0.149], ["O", 0.0008, 0.0182, 0.9863], ["Sc", 0.6222, 0.5556, 0.5007], ["O", 0.339, 0.9968, 0.0158], ["Ga", 0.8817, 0.5407, 0.6725], ["Ga", 0.211, 0.2275, 0.1767], ["O", 0.8864, 0.6735, 0.0208], ["Ga", 0.8726, 0.7105, 0.1783], ["O", 0.4176, 0.4775, 0.9517], ["Ga", 0.7323, 0.3311, 0.5958], ["O", 0.9422, 0.6818, 0.5893], ["O", 0.6188, 0.4612, 0.3497], ["O", 0.9727, 0.6249, 0.2807], ["O", 0.1903, 0.0792, 0.4672], ["Sc", 0.1293, 0.7327, 0.2089], ["O", 0.1516, 0.0967, 0.1157], ["O", 0.5342, 0.9091, 0.8406], ["Sc", 0.9397, 0.0458, 0.5185], ["O", 0.8009, 0.885, 0.9621], ["O", 0.2157, 0.5438, 0.5698], ["O", 0.6072, 0.6625, 0.9396], ["O", 0.3335, 0.2291, 0.5485], ["Sc", 0.1844, 0.0759, 0.9303], ["O", 0.978, 0.8361, 0.1623], ["O", 0.712, 0.7161, 0.4646], ["Ga", 0.4243, 0.3136, 0.9793], ["O", 0.9602, 0.1034, 0.344], ["O", 0.6599, 0.973, 0.3309], ["Ga", 0.8068, 0.7842, 0.5777], ["O", 0.7285, 0.4826, 0.1049], ["O", 0.6276, 0.4113, 0.8883], ["O", 0.4624, 0.6301, 0.4915], ["Sc", 0.4206, 0.2228, 0.7054], ["O", 0.7171, 0.7859, 0.7167], ["Sc", 0.828, 0.0597, 0.9679], ["Sc", 0.3377, 0.6767, 0.6058], ["O", 0.5311, 0.8946, 0.1159]]}, "run_times": ["r²SCAN and HSE06 on the channel in our DFT code, 2 runs (3 to 12 atoms): 24 to 45 s each on 16 vCPUs (AMD EPYC, Intel Xeon).", "melt, quench and vibrations of the glass with PET-MAD, 6 runs (115 atoms): 1,354 to 2,599 s each on 4 vCPUs (AMD EPYC, Intel Xeon).", "r²SCAN relaxation of the glass in our DFT code, 6 runs (115 atoms): 100 to 635 s each on 16 vCPUs (AMD EPYC, Intel Xeon).", "levels of the glass in our DFT code, once with HSE06 and twice with dielectric-dependent PBE0, 6 runs (115 atoms): 388 to 642 s each on 16 vCPUs (AMD EPYC).", "melt and quench of the film with PET-MAD, 16 runs (142 atoms): 1,538 to 1,865 s each on 4 vCPUs (AMD EPYC, Intel Xeon).", "relaxation of the sheet on the film with PET-MAD and D3, 16 runs (178 atoms): 248 to 851 s each on 4 vCPUs (AMD EPYC, Intel Xeon).", "r²SCAN+rVV10 relaxation of the stack in our DFT code, 16 runs (178 atoms): 82 to 169 s each on 16 vCPUs (AMD EPYC, Intel Xeon)."]}